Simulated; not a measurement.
{"formula": "In", "space_group": "I4/mmm", "property": "relaxed structure and ground state", "method": {"name": "r²SCANh", "program": "dft", "in_general": "The crystal is relaxed with density functional theory in a plane-wave PAW code, using r²SCANh, a hybrid of r²SCAN with a tenth of exact exchange, with spin. DFT starts from a learned potential's guess (PET-MAD or PET-OMat) where that lies near the starting structure, and from the starting structure too where the guess goes far. A few collinear magnetic orders are tried wherever a moment survives, and the relaxation keeps the starting symmetry unless such an order lowers it. All this is at 0 K, for perfectly ordered crystals, without zero-point energy, spin–orbit coupling, a Hubbard U or long-range dispersion forces. Here r²SCAN relaxes each crystal first and searches its magnetic orders. r²SCANh then relaxes it again on a coarser k-mesh, and its energy is corrected to the usual mesh by the change that r²SCAN shows between the two. That leaves an error of about 2 meV per atom in an insulator, and up to 20 in a metal. Where both functionals give a crystal no moments and a gap of over 0.15 eV, and r²SCAN shows that the coarser mesh displaces its structure, that is corrected in the same way."}, "notes": ["r²SCANh began from r²SCAN's result, and ran on a coarser k-mesh. Its energy is corrected to the usual mesh by the change that r²SCAN shows between the two, which in a metal leaves it uncertain by 5 to 20 meV per atom."], "values": {"volume_Å3_per_atom": 26.08, "density_g_per_cm3": 7.31, "formation_energy_eV_per_atom": 0.0, "band_gap_eV": 0.0, "magnetic_order": "none"}, "structure": {"cell": {"a": 3.279, "c": 4.849}, "sites": [["In", "2a", 0, 0, 0]], "relaxed_in": "r²SCANh", "starting_structure": "a measured one from the Crystallography Open Database", "before_relaxation": {"space_group": "I4/mmm", "cell": {"a": 3.251, "c": 4.947}, "sites": [["In", "2a", 0, 0, 0]]}}, "measured": ["Measured at an unlisted temperature: a = 3.251 Å and c = 4.947 Å (Moshopoulou et al., Acta Crystallographica B, 2006; COD 2100456). The relaxed volume is 0.3% smaller."], "notes_on_the_results": {"notes": ["Relaxed In: space group I4/mmm, 1 atom in the primitive cell, 26.08 Å³ per atom, 7.31 g/cm³", "Neighbours: In has 12 In (4 at 3.28 and 8 at 3.35 Å) [cuboctahedron].", "Formation energy: 0.000 eV per atom, from tetragonal In (space group I4/mmm).", "Magnetism: no moments.", "r²SCAN had relaxed the crystal to 26.30 Å³ per atom.", "Band gap (r²SCANh): none, so it is a metal."]}, "run_times": {"this_calculation": ["r²SCAN single point, 3 runs (1 atom): from 1 s (12×12×12 k-mesh) to 3 s (20×20×20 k-mesh) on 4 vCPUs (AMD EPYC), summing to 6 s.", "r²SCAN relaxation, 3 runs (1 atom): from 14 s (15×15×15 k-mesh, 8 steps) to 54 s (3,456 k-points, 30 steps) on 4 vCPUs (AMD EPYC), summing to 92 s.", "r²SCANh relaxation (1 atom, 12×12×12 k-mesh, 4 steps): 55 s on 16 vCPUs (AMD EPYC).", "Together these used 21 vCPU-minutes."]}}